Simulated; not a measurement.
{"formula": "Mn6NiPdN2", "space_group": "P4/mmm", "property": "Bader charges", "method": {"name": "r²SCAN, with Bader's analysis of the density", "program": "our DFT code", "known_error": "In our tests on over 100 crystals, our DFT code's and VASP's mean charges of an element differed by 0.01 e in the median, and by about 0.3 e at most, in perchlorates, where our DFT code's match a calculation with all the electrons."}, "notes": ["Sites are numbered by element in the order of the structure's list, and are given only where an element's atoms differ by 0.05 e or more.", "A Bader charge is not an oxidation state: in a salt it's usually smaller, and in an alloy it also counts how the atoms share the space.", "Our own script averages the atoms' charges, and gives any maximum of the density on a bond between two like atoms of a non-metal or metalloid to those atoms.", "Electrons between the atoms, as in an electride, count as an atom's unless the density has a maximum there.", "The remaining notes are on the crystal's structure and ground state.", "r²SCAN can give a metal moments that are too large, or that the real one lacks, and can choose the wrong order.", "r²SCAN's large moments on Mn made several metals' volumes over 5% too large in our tests."], "caution": "The crystal's structure or ground state is in some doubt; see the notes after the results.", "structure": {"cell": {"a": 3.95, "c": 7.777}, "sites": [["Mn", "1a", 0, 0, 0], ["Mn", "1b", 0, 0, 0.5], ["Mn", "4i", 0, 0.5, 0.2405], ["Ni", "1c", 0.5, 0.5, 0], ["Pd", "1d", 0.5, 0.5, 0.5], ["N", "2g", 0, 0, 0.2488]], "relaxed_in": "r²SCAN", "starting_structure": "a calculated one, made by putting other elements into a structure from the Materials Project or the Crystallography Open Database and relaxing it with the learned potential PET-OMat"}, "values": {"mean_charges_e": {"Mn": 0.85, "Ni": -0.73, "Pd": -1.07, "N": -1.65}, "charges_of_unlike_sites_e": {"Mn1": 0.71, "Mn2": 0.94, "Mn3": 0.86}, "mean_basin_volumes_Å3": {"Mn": 11.0, "Ni": 16.1, "Pd": 20.5, "N": 9.4}}, "ground_state": {"method": "r²SCAN", "program": "our DFT code", "energy_above_hull_meV_per_atom": 27, "magnetic_order": "ferrimagnetic"}, "notes_on_the_results": {"notes": ["The remaining notes are on the crystal's structure and ground state.", "In its magnetic order, a distortion shifts atoms by up to 0.05 Å, which is averaged out in the structure that is given."]}, "run_times": {"this_property": ["Our DFT code, r²SCAN single point with Bader charges (10 atoms, 810 k-points, spin-polarised): 55 s on 16 vCPUs (AMD EPYC)."]}}